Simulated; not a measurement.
{"step": "Mo((CH3)3CNH)N* → MoN* + (CH3)3CNH*", "face": "β-Mo₂N(001)", "about": "Part of a network of reactions for the thermal atomic layer deposition of Mo2N on itself. The slab was cut from the crystal at rev-vdW-DF2's lattice (a = 4.244, c = 7.987 Å), and is 10.3 Å thick, with its lowest 67% of atoms held and Mo and N outermost. In rev-vdW-DF2 it had the lowest surface energy of 12 endings with the film's own formula, of 8 low-index faces that aren't polar, each in its smallest cell. In rev-vdW-DF2's tests of this slab with Cl, CO and an adatom, a finer k-mesh than the energies' moved an energy of adsorption by up to 0.03 eV (1.3%), a wider cell (where the site was the same) by 0.01 eV (0.4%), and more held layers by 0.01 eV (0.6%), where the percentages are of those energies' mean size. In rev-vdW-DF2 3.5% of the bulk crystal's phonon modes are imaginary, down to 125i cm⁻¹, so it may distort, though this slab didn't. By that functional's static energies this ending would take up more N wherever the film is stable, so a lone fragment here binds to a face that would probably be partly covered. Vibrations are taken on a rigid slab, so by the reduced mass the stretch of a bond to one of its N, other than H's, can be a quarter or more too low. The film is taken to be this form of the crystal, though it may grow in another, or be amorphous.", "method": "Plane-wave PAW DFT in our DFT code. rev-vdW-DF2 made the structures and vibrations, from starts that learned potentials proposed, and r²SCAN+rVV10, optB88-vdW and RPBE are single points on those structures. optB88-vdW is close kin to rev-vdW-DF2, so their agreement shows little, and RPBE has no dispersion, so it binds large fragments too weakly. A star marks what is adsorbed. Each fragment is alone in its cell on a clean face, where a film that grows is crowded and rough. Energies are electronic, with no zero-point energy unless they say so. The slab is Mo72N36, with its lowest 72 atoms held, in a cell of 1.08 nm² by 30 Å, with a dipole correction. Its k-mesh is 2×2 shifted for structures and 3×3 shifted for energies, which are extrapolated from a Gaussian smearing of 0.2 eV. Each energy had a search for lower electronic states. rev-vdW-DF2's also tested for a magnet, and the other methods have spin only where it found one. Wavenumbers are with the slab held still, so by the reduced mass the stretch of a bond to one of its atoms is too low, by up to about half where that atom is much the lighter. Reactants and products are each at their lowest found, and apart, from runs that aren't among those timed here. Atoms count as bonded within 1.22 times the sum of their covalent radii plus 0.1 Å, and hollows of different stacking aren't told apart.", "search": "The learned potential PET-MAD began 18 scans and 40 guesses with the bonds half made, and refined the lowest, which it also tried at 24 other places. Another learned potential climbed from 32 copies of the lowest tops. A second search began from a low pose of Mo((CH3)3CNH)N* that DFT had relaxed, and DFT also tried pulling that apart. DFT tried 4 of the lowest paths, and a lower one may exist. Moves between sites and conformers are taken to be faster than the step. One calculator jumped between all these structures, which is the likely cause of any warning on its trajectory's energy.", "known_errors": ["Against 15 barriers of small molecules on Ru, Rh, Ir and NiAl, derived from measurements (three are those of functionals that match molecular beams, one of them RPBE), the mean absolute error was 0.41 eV (46% of the mean size) in rev-vdW-DF2, 0.50 (55%) in r²SCAN+rVV10, 0.35 (39%) in optB88-vdW and 0.16 (18%) in RPBE. On average rev-vdW-DF2 put the 7 from the gas 0.56 eV (77%) too low, the 5 splittings on the surface 0.29 eV (31%) too low and the 3 recombinations 0.28 eV (22%) too high. In rev-vdW-DF2, 29 differences between them of over 0.2 eV (0.87 on average) were 58% off, and 86% had the right sign. So rev-vdW-DF2 missed our pass mark (0.2 eV and 25%, with differences under 50% off and 85% right in sign). RPBE met it. Trends between faces are barely tested. No measured case had a halogen, a precursor or a large ligand, or was on Mo or a silicide.", "In all 26 whole reactions that were checked against tabulated enthalpies (of metal halides, carbonyls and RuO₄), all four methods put the way from the gaseous precursor to the film too far uphill, by a mean 1.6 to 1.9 eV a molecule (47% to 57% of the mean size). Their spread doesn't show this error, and how it's shared among the steps is unknown.", "A random 162 steps were searched again on PET-MAD alone, about three times as hard and from another seed. In rev-vdW-DF2 its top was over 0.1 eV lower (about 14% of a typical barrier) in 24, and that much higher in 11. Only 10 of the lower ones were converged saddles that lead to the products, and those were at most 0.5 eV lower.", "As a test of the program alone, VASP made r²SCAN+rVV10 single points on the same structures for 1099 steps of smaller fragments without spin. Its barriers differed from our DFT code's by a mean 0.004 eV (0.6% of their mean size), and by at most 0.03."], "outcome": "On the lowest proposed path DFT found no saddle, and its start relaxed straight to the products. The top is no stationary point: DFT relaxed it with its reacting coordinates held where PET-MAD's path was highest, and with springs on any other bond within the adsorbate that was about to part.", "top_above_the_reactants_eV": {"rev-vdW-DF2": 0.89, "r²SCAN+rVV10": 0.95, "optB88-vdW": 0.91, "RPBE": 1.24, "range": "0.35 eV, 35% of their mean size (0.06 eV without RPBE)"}, "reaction_energy_eV": {"rev-vdW-DF2": 0.6, "r²SCAN+rVV10": 0.68, "optB88-vdW": 0.6, "RPBE": 0.95, "range": "0.35 eV, 49% of their mean size (0.08 eV without RPBE)", "signs": "agree"}, "rates": {"about": "By transition-state theory, at kT/h over the highest in free energy of the top and the two sides, with no tunnelling, diffusion or count of equivalent paths. Where two fragments meet, a constant is per site, and is to be multiplied by both coverages. The adsorbate's atoms vibrate harmonically on a rigid slab, with imaginary modes and those under 50 cm⁻¹ raised to that, which understates the entropy of what is loosely bound.", "°C": [200, 300, 400], "forward": {"rev-vdW-DF2_zero_point_change_to_the_top_eV": -0.01, "rev-vdW-DF2_prefactor_over_the_top_at_300_°C_per_s": "8.3e+11", "log10_rate_constant_per_s": {"rev-vdW-DF2": [2.5, 4.2, 5.3], "r²SCAN+rVV10": [1.9, 3.7, 4.9], "optB88-vdW": [2.3, 4.0, 5.2], "RPBE": [-1.2, 1.1, 2.7], "range": [3.7, 3.1, 2.6], "range_without_RPBE": [0.6, 0.5, 0.4]}}, "backward": {"rev-vdW-DF2_zero_point_change_to_the_top_eV": -0.01, "rev-vdW-DF2_prefactor_over_the_top_at_300_°C_per_s": "2.9e+12", "log10_rate_constant_per_s": {"rev-vdW-DF2": [9.5, 10.0, 10.4], "r²SCAN+rVV10": [9.8, 10.3, 10.6], "optB88-vdW": [9.3, 9.8, 10.2], "RPBE": [9.6, 10.1, 10.5], "range": [0.5, 0.5, 0.4], "range_without_RPBE": [0.5, 0.5, 0.4]}}}, "in_rev-vdW-DF2": {"apart": {"Mo((CH3)3CNH)N*": "Mo to 4 Mo; N to 1 Mo (×2)", "MoN*": "Mo to 4 Mo; N to 2 Mo", "(CH3)3CNH*": "H to 1 Mo; N to 2 Mo"}, "along_the_path": {"top": {"eV_against_the_top_on_the_structures_mesh": 0.0, "parting_Mo1–N15_Å": 3.33, "bonded": "Mo to 4 Mo; N to 2 Mo (×2)"}, "after": {"eV_against_the_top_on_the_structures_mesh": -0.1, "parting_Mo1–N15_Å": 3.52, "bonded": "Mo to 4 Mo and 1 N; N to 2 Mo (×2)"}}, "at_the_top": {"bonds_to_the_slab_Å": {"Mo1–Mo(s)": [2.4, 2.52, 3.03, 3.11], "N15–Mo(s)": [2.19, 2.26], "N17–Mo(s)": [2.09, 2.1]}, "own_bonds_Å": {"C2–C6": 1.53, "C6–C7": 1.53, "C6–C11": 1.54, "C6–N15": 1.49, "Mo1–N17": 1.82}, "bader_charge_e": -0.99, "bader_charges_e": {"Mo1": 0.66, "C2": -0.02, "C6": 0.35, "C7": 0.02, "C11": 0.02, "N15": -1.11, "N17": -1.16}, "work_function_eV": {"clean": 4.15, "with_it": 3.48}, "d_band_centre_of_the_bonded_atoms_when_clean_eV": -0.29, "largest_move_of_a_slab_atom_Å": 0.28, "wavenumbers_cm-1": "47 75 96 125 157 175 184 198 213 243 290 313 318 362 366 434 459 512 530 714 732 755 871 893 914 923 975 1008 1149 1164 1197 1299 1339 1352 1366 1399 1404 1423 1429 1440 1463 2813 2847 2884 2947 2964 2967 2992 3005 3012 3318", "structure_Å": "Mo1 0.00 0.00 1.41; C2 -3.12 2.14 2.51; H3 -3.79 2.54 1.72; H4 -2.78 1.12 2.26; H5 -3.75 2.06 3.41; C6 -1.94 3.08 2.74; C7 -2.44 4.48 3.12; H8 -1.60 5.17 3.25; H9 -3.09 4.90 2.32; H10 -3.03 4.45 4.05; C11 -1.10 2.51 3.90; H12 -1.70 2.40 4.81; H13 -0.71 1.50 3.62; H14 -0.24 3.15 4.12; N15 -1.05 3.16 1.54; H16 -0.10 3.28 1.91; N17 1.82 0.04 1.32; Mo(s) -0.73 -1.51 -0.31; Mo(s) 2.24 1.40 -0.22; Mo(s) -0.75 1.81 -0.16; Mo(s) 2.18 -1.35 -0.20; Mo(s) -0.79 4.49 -0.27"}}, "notes": ["Another path has a saddle in rev-vdW-DF2, at +0.13 eV from this top."], "run_times": ["a search for a fragment's poses with the learned potential PET-MAD (125 atoms): 851 s on 16 vCPUs (AMD EPYC).", "a search for a step's saddles with the learned potential PET-MAD, 2 runs (125 atoms): 1,887 to 3,638 s each on 16 vCPUs (Intel Xeon).", "rev-vdW-DF2 search for a saddle and its ends in our DFT code, with the learned potential PET-MAD choosing the steps, 4 runs (125 atoms): 1,148 to 7,300 s each on 16 vCPUs (AMD EPYC, Intel Xeon).", "rev-vdW-DF2 relaxation of a slab in our DFT code (108 atoms): 56 s on 16 vCPUs (AMD EPYC).", "rev-vdW-DF2 single point on a slab in our DFT code, with a search for lower electronic states, 3 runs (108 to 125 atoms): 44 to 733 s each on 16 vCPUs (AMD EPYC, Intel Xeon).", "r²SCAN+rVV10 single point on a slab in our DFT code, with a search for lower electronic states, 2 runs (108 to 125 atoms): 206 to 378 s each on 16 vCPUs (AMD EPYC, Intel Xeon).", "optB88-vdW single point on a slab in our DFT code, with a search for lower electronic states, 2 runs (108 to 125 atoms): 104 to 107 s each on 16 vCPUs (AMD EPYC, Intel Xeon).", "RPBE single point on a slab in our DFT code, with a search for lower electronic states, 2 runs (108 to 125 atoms): 61 to 268 s each on 16 vCPUs (AMD EPYC, Intel Xeon).", "searches for saddles and their ends with a learned potential, and not DFT (125 atoms): 28 s on one shared H100.", "rev-vdW-DF2 relaxation of a held top in our DFT code, with the learned potential PET-MAD choosing the steps (125 atoms): 238 s on 16 vCPUs (Intel Xeon).", "rev-vdW-DF2 force constants of an adsorbate by finite differences in our DFT code, 3 runs (125 atoms): 796 to 1,102 s each on 16 vCPUs (AMD EPYC)."]}